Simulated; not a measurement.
{"formula": "CsLiMnSe2", "space_group": "I-4m2", "property": "refractive index and optical absorption", "method": {"name": "r²SCAN+rVV10 by independent particles, moved to HSE06's gap, without excitons, local fields, phonons or spin–orbit coupling", "program": "dft", "known_error": "We have no test on magnets, and in our tests on 54 other crystals with direct gaps over 1.2 eV, it missed the refractive index measured below the gap by 3% on average."}, "notes": ["In a magnet one shift for all transitions is crude, and those within an ion's own shell, which colour many such crystals, are missing.", "The onsets share the error of HSE06's gap. In our tests on eight chalcogenides of divalent manganese, HSE06 missed the measured gap by 0.3 eV on average, and was about 1 eV too narrow in the one oxide.", "The remaining notes are on the crystal's structure and ground state.", "Without a U, the gap in r²SCAN+rVV10 of a compound with moments on an open d shell can be several times too narrow.", "r²SCAN+rVV10 can choose the wrong magnetic order, or give one to a crystal that really has none."], "caution": "Some of these results are doubtful; see the notes after them.", "values": {"refractive_index_at_long_wavelengths": 2.13, "electronic_permittivity": 4.54, "refractive_index_at_589_nm": 2.23, "refractive_index_at_589_nm_by_polarisation": {"across c": 2.27, "along c": 2.15}, "birefringence_at_long_wavelengths": 0.089, "birefringence_at_589_nm": 0.118, "abbe_number": 15, "onset_of_direct_absorption_at_1_per_μm_eV": 3.63, "onset_above_band_gap_eV": 0.41, "onset_of_direct_absorption_at_10_per_μm_eV": 3.87, "direct_absorption_at_589_nm_per_μm": 0, "efficiency_of_an_ideal_solar_cell_0.5_μm_thick_by_direct_absorption_percent": 0.7}, "structure": {"cell": {"a": 4.264, "c": 14.447}, "sites": [["Cs", "2a", 0, 0, 0], ["Li", "2c", 0, 0.5, 0.25], ["Mn", "2d", 0, 0.5, 0.75], ["Se", "4e", 0, 0, 0.3465]], "relaxed_in": "r²SCAN+rVV10", "starting_structure": "a calculated one, made by putting other elements into a structure from the Materials Project or the Crystallography Open Database and relaxing it with the learned potential PET-OMat"}, "ground_state": {"method": "r²SCAN+rVV10", "program": "dft", "energy_above_hull_meV_per_atom": 0, "magnetic_order": "antiferromagnetic"}, "notes_on_the_results": {"notes": ["Every transition is moved up by 0.94 eV, which makes the least direct gap 3.57 eV, as in HSE06. The band gap in HSE06 is 3.22 eV, and without phonons nothing is absorbed between the two.", "The transition across r²SCAN+rVV10's least direct gap is weak: its Kane energy 2|p|²/m is 0.14 eV, as a mean over polarisations (0.00 across c and 0.42 along c). The first transition at that point whose mean Kane energy is 1 eV or more lies 0.26 eV higher.", "Some polarisation reaches 1 per μm at 3.60 eV, and at 3.88 eV all of them do, a spread of 0.29 eV. By axis, it is first reached at 3.62 eV across c and 3.88 eV along c.", "Up to 11 eV, the mean ε₂, smoothed by 0.1 eV, has peaks of 4.6 at 4.4 eV, 5.3 at 5.5 eV, 6.2 at 7.1 eV and 5.9 at 8.5 eV.", "The order of its spins splits polarisations that the given structure makes alike, so the spread of the onsets is unsure, and the birefringence may owe something to that order."]}, "run_times": {"this_property": ["HSE06 single point with band energies (10 atoms, 36 k-points, bands at 5 k-points, spin-polarised): 48 s on 16 vCPUs (Intel Xeon).", "r²SCAN+rVV10 single point with independent-particle optics (10 atoms, 144 k-points, 36-point k-mesh for the optics, 117 bands, k·p interpolation between the k-points, spin-polarised): 48 s on 16 vCPUs (Intel Xeon).", "r²SCAN+rVV10 single point with independent-particle optics (10 atoms, 144 k-points, 1 k-point for the optics, 31 empty bands, spin-polarised): 31 s on 16 vCPUs (Intel Xeon).", "Together these used 34 vCPU-minutes."]}}